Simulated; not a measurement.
{"formula": "LaMgON", "space_group": "Pmc2_1", "property": "effective masses", "method": {"name": "r²SCAN without spin–orbit coupling or phonons, as the bare bands' conductivity masses, averaged over each edge's carriers at 300 K", "program": "The DFT code and BoltzTraP2 26.3.1", "known_error": "In our tests against HSE06 with spin–orbit coupling, r²SCAN's mean masses were 8% off for the electrons of 12 semiconductors and 13% off for the holes of nine, which were mostly too light."}, "notes": ["A carrier's mass is the harmonic mean over directions.", "The distance to the next band is the least at one k-point, among the states within 0.1 eV of the edge.", "Coordinates of k are in the reciprocal axes of the conventional cell.", "The remaining notes are on the crystal's structure and ground state.", "The gap in r²SCAN is typically 20 to 30% too narrow, by our tests."], "values": {"electron_mass_mₑ": 0.4, "electron_masses_by_direction_mₑ": {"along a": 0.24, "along c": 0.6, "along b": 0.63}, "electron_density_of_states_mass_mₑ": 0.44, "effective_density_of_conduction_states_at_300_K_per_cm3": 7.2e+18, "conduction_bottom_at": "Γ", "distance_to_the_next_conduction_band_eV": 1.67, "hole_mass_mₑ": 1.1, "hole_masses_by_direction_mₑ": {"along c": 0.38, "along a": 9.0, "along b": 28}, "hole_density_of_states_mass_mₑ": 4.1, "effective_density_of_valence_states_at_300_K_per_cm3": 2.1e+20, "valence_top_at": "zone-boundary point k = (0.5, 0, 0)", "distance_to_the_next_valence_band_eV": 0.01}, "structure": {"cell": {"a": 3.982, "b": 6.023, "c": 5.467}, "sites": [["La", "2a", 0, 0.2115, 0], ["Mg", "2b", 0.5, 0.3159, 0.4831], ["O", "2b", 0.5, 0.379, 0.1256], ["N", "2a", 0, 0.1822, 0.5398]], "relaxed_in": "r²SCAN", "starting_structure": "a calculated one from the Open Quantum Materials Database"}, "ground_state": {"method": "r²SCAN", "program": "dft", "energy_above_hull_meV_per_atom": 147, "magnetic_order": "none"}, "run_times": {"this_property": ["r²SCAN single point with band energies, 2 runs (8 atoms, 72 k-points): 13 s (bands at 81 k-points) and 16 s (bands at 159 k-points) on 4 vCPUs (AMD EPYC).", "r²SCAN single point with band energies, 4 runs (8 atoms, 72 k-points): from 6 s (bands at 320 k-points) to 13 s (bands at 292 k-points) on 16 vCPUs (AMD EPYC), summing to 37 s.", "BoltzTraP2, band interpolation and Boltzmann transport (8 atoms, 4 bands, 744 irreducible k-points): 34 s on 4 vCPUs (AMD EPYC).", "Together these used 14 vCPU-minutes."]}}